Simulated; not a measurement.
{"property": "formation energy and charge levels of a defect in a 2D semiconductor or insulator", "host": "monolayer HfS₂ (1T)", "formula": "HfS2", "defect": "an adatom of Sn", "symbol": "Sn_ad", "series": ["Adatoms on monolayer HfS₂, with what is put in changing", "Monolayers with Sn as an adatom, with the host changing"], "method": "Plane-wave PAW DFT in our DFT code, on a free-standing monolayer that repeats only in its plane, with no symmetry and no vibrations. r²SCAN+rVV10 made 89 rough relaxations in a cell of 36 sites at one k-point, from different sites, remade bonds, random moves and net spins, and from the lowest neutral shapes among 120 relaxations in the learned potential PET-MAD and in another. r²SCAN+rVV10 relaxed the lowest few at each charge in the main cell of 108 sites at Γ, and HSE06, which has no dispersion here, relaxed the lowest few of those, and each charge's shape at the next. r²SCAN+rVV10 also tried HSE06's lowest. rev-vdW-DF2 relaxed only r²SCAN+rVV10's lowest, or failing that HSE06's. Each of these three functionals has its own lattice, which is held. Forces were brought under 0.025 eV/Å. The charges from −2 to +2 were tried. The screened hybrid is a single point on HSE06's structure. It is r²SCAN with a share of exact exchange that follows the sheet's calculated screening, from 10% at short range to 100% at long range. Spin–orbit coupling is only in the values that name it, which are single points with any moment along the normal. Each listed charge's lowest state in the main cell was tested by our DFT code's search for lower electronic states. A charged cell is corrected to a lone defect by our own form of the dielectric-slab correction (after Komsa and others, Phys. Rev. X 4, 031044), with r²SCAN+rVV10's static polarisabilities and the far atoms' potentials.", "lab_check_and_known_error": "This kind missed its lab check for levels, sites and ionisation energies, and passed it for the type of doping. The levels were measured by tunnelling in Mo and W dichalcogenides on substrates, while these sheets are free, and are themselves uncertain by 0.1 to 0.35 eV. With spin–orbit shifts added, HSE06's one-electron levels missed 21 measured depths by 0.30 eV on average (14% of the gap, against a mark of 10%), mostly by being shallower, and ordered 87% of clearly different pairs rightly. Its charge transition levels missed 12 by 0.29 eV (15%), the screened hybrid's by 0.27 (14%), and both ordered only 55% rightly. HSE06 had the measured type of doping in 24 of 26 cases, and the site, shape or spin in 10 of 14, some of them measured on thicker crystals, and two hosts' ionisation energies missed by 3% on average. Before doubtful measurements were set aside those were 25 of 29, 10 of 15 and, for three hosts, 6%. No formation energy was checked against a measurement. In r²SCAN+rVV10, and mostly in Mo and W dichalcogenides, a cell about twice as large moved formation energies and levels by 0.02 eV on average (under 1% of the mean energy or gap), though a shallow carrier's can move by 0.2. In that functional VASP repeated 49 formation energies to 0.02 eV on average (0.7% of their mean size), and 99 levels to under 0.01 eV (0.3% of the gap). In 59 cases from across this kind, a search with three times the starts found an HSE06 state that was over 0.1 eV lower (4% of a typical gap) at 10 of 195 charges, by up to 0.85 eV, though at none in a Mo or W dichalcogenide.", "definitions": "A defect counts as named while its guests stay near their sites and no other atom leaves its own by most of a bond. Other defects of the same atoms, such as swaps, weren't searched in full. Charge transition levels are thermodynamic, between the lowest shapes and spins found at each charge, and include the weakly screened energy of charging a sheet in vacuum. Of the band gaps, only the screened hybrid's and G₀W₀'s have that energy too, so a level just beyond another method's edge (a negative depth) can be inside a free sheet's gap. The screened hybrid's depths can be a few tenths of an eV too large, as its gap is mostly wider than G₀W₀'s and lacks spin–orbit coupling. A substrate or a dielectric would narrow the gap, and make donors and acceptors shallower. A carrier spreads over the cell if its mean weight on the outer half of the atoms is over 60% of that on all. A charge that is only such a carrier isn't counted, and a method that doesn't hold a charge has no value for its levels. A defect that is positive at mid-gap acts as a donor, and one that is negative as an acceptor, while a neutral one may still be a deep trap. There two charges are given where a level lies within 0.1 eV, and a neutral defect's spread carrier counts as given up. The screening length is 2π times the in-plane polarisability. One-electron levels are Kohn–Sham eigenvalues above that method's valence band, aligned by the far atoms with no charge correction. They're among the ten bands on either side of the last filled one, less those that spread over the cell. Without spin or spin–orbit coupling each holds two electrons. HSE06's solid reservoirs have r²SCAN+rVV10's cells, which are scaled to its own minimum unless they hold layers, chains or molecules. In a limit that is rich in one of the host's elements, the monolayer sets the other's, and no further compound is considered. A method in which the monolayer is unstable against its elements has no such limits. Heights count from the bent sheet, and nearest atoms are in Å from the defect's middle, with z along the normal. Moments are Hirshfeld's. A small v is a vacancy.", "notes": ["Sn_ad(0) has another spin within 0.05 eV in HSE06, so its spin is undecided.", "Sn_ad(-1) has another spin within 0.05 eV in HSE06, so its spin is undecided."], "host_values": {"lattice_constants_Å": {"HSE06": [3.649], "r²SCAN+rVV10": [3.633], "rev-vdW-DF2": [3.629]}, "bonds_in_HSE06_Å": {"Hf–S": [2.55]}, "band_gap_eV": {"HSE06": 2.18, "screened hybrid": 3.05, "r²SCAN+rVV10": 1.63, "rev-vdW-DF2": 1.22, "r²SCAN+rVV10 with spin–orbit coupling": 1.56, "G₀W₀ from r²SCAN, on HSE06's structure": 3.04}, "valence_band_from_the_vacuum_eV": {"HSE06": -7.06, "screened hybrid": -7.5, "r²SCAN+rVV10": -6.71, "rev-vdW-DF2": -6.52, "r²SCAN+rVV10 with spin–orbit coupling": -6.64}, "static_screening_length_in_r²SCAN+rVV10_Å": 101.8, "carriers_trapped_by_the_perfect_sheet": {"about": "In the same cells and methods, the sheet with no defect was searched for a pair of holes or of electrons that traps itself, from joined atoms and broken bonds, and in HSE06 for a single carrier, from a few distortions. A positive depth means that they are lower trapped than in the band, and a negative one that the state is metastable. No barrier to trapping was calculated, and none of this was checked against a measurement.", "states": [{"carriers": "two holes", "structure_in_HSE06": "Of the host's atoms, these have drawn together: S–S from 3.65 to 2.09 Å. Of the host's atoms, these have drawn apart: Hf–S from 2.55 to 3.66 Å (×2). The sheet bends by 0.2 Å across the cell.", "transition": "(+2/0)", "above_the_valence_band_eV": {"HSE06": -0.27, "screened hybrid": 0.06, "r²SCAN+rVV10": -0.7}}]}, "formation_energy_eV_per_formula_unit": {"HSE06": -5.32, "r²SCAN+rVV10": -5.21, "rev-vdW-DF2": -4.72}}, "formation_energy_when_neutral_eV": {"caution": "Some of these results are doubtful; see the notes after them.", "from α-Sn": {"HSE06": 1.72, "r²SCAN+rVV10": 1.45, "rev-vdW-DF2": 0.94}, "notes_on_the_results": {"caution": ["The defect overlaps its images, so this value depends on the cell's size. In r²SCAN+rVV10 it moves by +0.16 eV from Γ to the zone's boundary. In r²SCAN+rVV10 and rev-vdW-DF2 a carrier spreads over the cell, unlike in HSE06."]}}, "energy_released_as_the_free_neutral_atom_joins_the_sheet_eV": {"HSE06": 1.44, "r²SCAN+rVV10": 2.01, "rev-vdW-DF2": 2.35}, "charge_with_the_Fermi_level_at_mid_gap": {"HSE06": "+2", "screened hybrid": "+2", "r²SCAN+rVV10": "+2", "rev-vdW-DF2": "+2 or +1"}, "charges_stable_within_the_gap": {"HSE06": [2, 1, 0], "screened hybrid": [2, 1, 0, -1]}, "charge_transition_levels": [{"transition": "(+2/+1)", "caution": "Some of these results are doubtful; see the notes after them.", "from_the_vacuum_eV": {"HSE06": -5.57, "screened hybrid": -5.56, "r²SCAN+rVV10": -5.72, "rev-vdW-DF2": -5.92, "r²SCAN+rVV10 with spin–orbit coupling": -5.72}, "above_the_valence_band_eV": {"HSE06": 1.49, "screened hybrid": 1.93, "r²SCAN+rVV10": 0.99, "rev-vdW-DF2": 0.6, "r²SCAN+rVV10 with spin–orbit coupling": 0.92}, "below_the_conduction_band_eV": {"HSE06": 0.69, "screened hybrid": 1.12, "r²SCAN+rVV10": 0.64, "rev-vdW-DF2": 0.63, "r²SCAN+rVV10 with spin–orbit coupling": 0.64}, "notes_on_the_results": {"caution": ["In r²SCAN+rVV10, rev-vdW-DF2 and r²SCAN+rVV10 with spin–orbit coupling a carrier spreads over the cell, unlike in HSE06."]}}, {"transition": "(+1/0)", "caution": "Some of these results are doubtful; see the notes after them.", "from_the_vacuum_eV": {"HSE06": -5.21, "screened hybrid": -5.19, "r²SCAN+rVV10": -5.36, "rev-vdW-DF2": -5.56, "r²SCAN+rVV10 with spin–orbit coupling": -5.35}, "above_the_valence_band_eV": {"HSE06": 1.85, "screened hybrid": 2.3, "r²SCAN+rVV10": 1.35, "rev-vdW-DF2": 0.96, "r²SCAN+rVV10 with spin–orbit coupling": 1.29}, "below_the_conduction_band_eV": {"HSE06": 0.33, "screened hybrid": 0.75, "r²SCAN+rVV10": 0.28, "rev-vdW-DF2": 0.26, "r²SCAN+rVV10 with spin–orbit coupling": 0.27}, "notes_on_the_results": {"caution": ["In r²SCAN+rVV10, rev-vdW-DF2 and r²SCAN+rVV10 with spin–orbit coupling a carrier spreads over the cell, unlike in HSE06."]}}, {"transition": "(0/-1)", "caution": "Some of these results are doubtful; see the notes after them.", "from_the_vacuum_eV": {"HSE06": -4.83, "screened hybrid": -4.81}, "above_the_valence_band_eV": {"HSE06": 2.23, "screened hybrid": 2.68}, "below_the_conduction_band_eV": {"HSE06": -0.05, "screened hybrid": 0.37}, "notes_on_the_results": {"caution": ["The defect overlaps its images, so this value depends on the cell's size."]}}, {"transition": "(-1/-2)", "caution": "Some of these results are doubtful; see the notes after them.", "from_the_vacuum_eV": {"HSE06": -4.35, "screened hybrid": -4.35}, "above_the_valence_band_eV": {"HSE06": 2.71, "screened hybrid": 3.15}, "below_the_conduction_band_eV": {"HSE06": -0.53, "screened hybrid": -0.09}, "notes_on_the_results": {"caution": ["The defect overlaps its images, so this value depends on the cell's size."]}}], "agreement_of_the_methods": "HSE06, r²SCAN+rVV10 and rev-vdW-DF2 agree on the sign of the formation energy from the elements, and span 0.78 eV, or 45% of the largest. HSE06, screened hybrid, r²SCAN+rVV10 and rev-vdW-DF2 agree on its charge at mid-gap, though a level lies close to there. From the vacuum, the 4 functionals' (+2/+1) levels span 0.36 eV, or 16% of HSE06's gap. From the vacuum, the 4 functionals' (+1/0) levels span 0.37 eV, or 17% of HSE06's gap. From the vacuum, the 2 functionals' (0/-1) levels span 0.02 eV, or 1% of HSE06's gap. From the vacuum, the 2 functionals' (-1/-2) levels span 0.00 eV, or 0% of HSE06's gap.", "states": [{"charge": 2, "method": "HSE06", "net_spin_μB": 0, "structure": "One Sn lies 1.70 Å beyond the sheet's outer plane of atoms, in line with a site of Hf along the normal, with 3 S at 2.64 Å and 1 Hf at 3.45 Å. The sheet bends by 0.2 Å across the cell.", "Bader_charges_e": ["Sn +1.22"], "one_electron_levels_in_the_gap_eV": {"HSE06": [], "r²SCAN+rVV10 with spin–orbit coupling": []}, "charge_correction_eV": 2.19, "nearest_atoms": ["Sn 0.00 0.00 2.96", "S 1.73 -1.01 1.25", "S -0.01 2.01 1.25", "S -1.75 -1.01 1.26", "Hf -0.01 0.00 -0.49"], "next_states_found": [{"higher_by_eV": {"HSE06": 0.09}, "net_spin_μB": 0, "structure": "One Sn lies 1.68 Å beyond the sheet's outer plane of atoms, in line with a site of S on the sheet's far side along the normal, with 3 S at 2.63 Å. The sheet bends by 0.2 Å across the cell."}]}, {"charge": 1, "method": "HSE06", "net_spin_μB": 1, "structure": "One Sn lies 1.68 Å beyond the sheet's outer plane of atoms, in line with a site of Hf along the normal, with 3 S at 2.62 Å and 1 Hf at 3.43 Å. The sheet bends by 0.2 Å across the cell.", "largest_moments_μB": ["Hf 0.06", "Hf 0.05", "Hf 0.05"], "Bader_charges_e": ["Sn +1.18"], "one_electron_levels_in_the_gap_eV": {"HSE06": ["1.97: up, filled, 56% on Hf, 42% on S"], "r²SCAN+rVV10 with spin–orbit coupling": []}, "charge_correction_eV": 0.63, "nearest_atoms": ["Sn 0.00 0.00 2.96", "S -0.01 2.00 1.27", "S 1.73 -1.01 1.27", "S -1.75 -1.01 1.27", "Hf -0.02 -0.01 -0.47"], "next_states_found": [{"higher_by_eV": {"HSE06": 0.12}, "net_spin_μB": 1, "structure": "One Sn lies 1.65 Å beyond the sheet's outer plane of atoms, in line with a site of S on the sheet's far side along the normal, with 3 S at 2.60 and 2.62 (×2) Å."}]}, {"charge": 0, "method": "HSE06", "net_spin_μB": 2, "structure": "One Sn lies 1.69 Å beyond the sheet's outer plane of atoms, in line with a site of Hf along the normal, with 3 S at 2.62 Å and 1 Hf at 3.42 Å. The sheet bends by 0.2 Å across the cell.", "largest_moments_μB": ["Hf 0.15", "Hf 0.09", "Hf 0.09", "Hf 0.08", "Hf 0.08", "Hf 0.08", "Hf 0.08"], "Bader_charges_e": ["Sn +1.13"], "one_electron_levels_in_the_gap_eV": {"HSE06": ["1.94 (×2): up, filled, 55% on Hf, 42% on S"], "r²SCAN+rVV10 with spin–orbit coupling": []}, "nearest_atoms": ["Sn 0.00 0.00 2.97", "S 1.73 -1.00 1.28", "S -0.01 2.01 1.28", "S -1.74 -1.00 1.28", "Hf -0.01 0.00 -0.45"], "next_states_found": [{"higher_by_eV": {"HSE06": 0.0}, "net_spin_μB": 0, "structure": "One Sn lies 1.60 Å beyond the sheet's outer plane of atoms, in line with a site of Hf along the normal, with 3 S at 2.69 Å and 1 Hf at 3.02 Å."}]}, {"charge": -1, "method": "HSE06", "net_spin_μB": 3, "structure": "One Sn lies 1.66 Å beyond the sheet's outer plane of atoms, in line with a site of Hf along the normal, with 3 S at 2.62 Å and 1 Hf at 3.32 Å.", "largest_moments_μB": ["Hf 0.26", "Hf 0.14", "Hf 0.14", "Hf 0.14", "Hf 0.14", "Hf 0.14", "Hf 0.14"], "Bader_charges_e": ["Sn +1.06"], "one_electron_levels_in_the_gap_eV": {"HSE06": ["1.90 (×3): up, filled, 55% on Hf, 42% on S"]}, "charge_correction_eV": 0.32, "nearest_atoms": ["Sn 0.00 0.00 2.98", "S 0.00 2.04 1.34", "S 1.77 -1.02 1.35", "S -1.77 -1.02 1.35", "Hf 0.00 0.00 -0.34"], "next_states_found": [{"higher_by_eV": {"HSE06": 0.05}, "net_spin_μB": 1, "structure": "One Sn lies 1.59 Å beyond the sheet's outer plane of atoms, in line with a site of Hf along the normal, with 3 S at 2.66 and 2.68 (×2) Å and 1 Hf at 3.02 Å."}]}, {"charge": -2, "method": "HSE06", "net_spin_μB": 2, "structure": "One Sn lies 1.59 Å beyond the sheet's outer plane of atoms, in line with a site of Hf along the normal, with 3 S at 2.66 Å and 1 Hf at 3.05 Å.", "largest_moments_μB": ["Hf 0.13", "Hf 0.09", "Hf 0.09", "Hf 0.09", "Hf 0.09", "Hf 0.09", "Hf 0.09"], "Bader_charges_e": ["Sn +0.86"], "one_electron_levels_in_the_gap_eV": {"HSE06": ["1.71: up, filled, 48% on Hf, 42% on S, 10% on Sn", "1.96 (×2): up, filled, 56% on Hf, 42% on S", "1.76: down, filled, 47% on Hf, 42% on S, 11% on Sn"]}, "charge_correction_eV": 1.68, "nearest_atoms": ["Sn 0.00 0.00 3.02", "S -1.88 -1.09 1.50", "S 0.00 2.18 1.49", "S 1.88 -1.09 1.49", "Hf 0.00 0.00 -0.03"]}], "lowest_neutral_shapes_of_the_search": [{"method": "r²SCAN+rVV10, roughly, in the small cell", "above_the_lowest_eV": 0.0, "net_spin_μB": 0, "structure": "One Sn lies 1.60 Å beyond the sheet's outer plane of atoms, in line with a site of Hf along the normal, with 3 S at 2.63 and 2.74 (×2) Å and 1 Hf at 2.98 Å."}, {"method": "r²SCAN+rVV10, roughly, in the small cell", "above_the_lowest_eV": 0.04, "net_spin_μB": 2, "structure": "One Sn lies 1.73 Å beyond the sheet's outer plane of atoms, in line with a site of Hf along the normal, with 3 S at 2.59 and 2.67 (×2) Å and 1 Hf at 3.40 Å."}, {"method": "r²SCAN+rVV10, roughly, in the small cell", "above_the_lowest_eV": 0.24, "net_spin_μB": 0, "structure": "One Sn lies 1.61 Å beyond the sheet's outer plane of atoms, in line with a site of S on the sheet's far side along the normal, with 3 S at 2.60 Å."}], "run_times": ["r²SCAN+rVV10 single point in our DFT code (36 atoms): 14 s on 4 vCPUs (AMD EPYC).", "r²SCAN+rVV10 rough relaxations of the search, up to eight in turn, in our DFT code, 18 runs (37 atoms): 75 to 2,147 s each on 4 vCPUs (AMD EPYC 9755).", "relaxations with a learned potential, and not DFT (37 atoms): 5 s on one shared H100.", "relaxations with the learned potential PET-MAD, and not DFT (37 atoms): 68 s on 16 vCPUs (AMD EPYC).", "r²SCAN+rVV10 single point in our DFT code, 5 runs (108 to 109 atoms): 43 to 168 s each on 16 vCPUs (AMD EPYC, AMD EPYC 9755, Intel Xeon Platinum 8124M).", "r²SCAN+rVV10 relaxation in our DFT code, 14 runs (109 atoms): 122 to 597 s each on 16 vCPUs (AMD EPYC 9755, Intel Xeon 6975P-C, Intel Xeon Platinum 8375C, Intel Xeon Platinum 8488C).", "HSE06 single point in our DFT code (108 atoms): 17 s on one H200.", "HSE06 relaxation in our DFT code, 11 runs (109 atoms): 13 to 38 s each on one H100.", "HSE06 search for a lower electronic state in our DFT code, 8 runs (109 atoms): 40 to 52 s each on one H100.", "r²SCAN+rVV10 search for a lower electronic state in our DFT code, 5 runs (109 atoms): 319 to 1,274 s each on 16 vCPUs (AMD EPYC 9755, Intel Xeon 6975P-C, Intel Xeon Platinum 8488C).", "screened hybrid single point in our DFT code (108 atoms): 38 s on one H200.", "screened hybrid single point with a search for a lower electronic state in our DFT code, 5 runs (109 atoms): 45 to 135 s each on one H100.", "rev-vdW-DF2 single point in our DFT code (108 atoms): 30 s on 16 vCPUs (AMD EPYC).", "rev-vdW-DF2 relaxation with a search for a lower electronic state in our DFT code, 5 runs (109 atoms): 149 to 352 s each on 16 vCPUs (AMD EPYC 9755, Intel Xeon 6975P-C, Intel Xeon Platinum 8375C).", "r²SCAN+rVV10 spin–orbit single point in our DFT code (108 atoms): 22 s on one H100.", "r²SCAN+rVV10 spin–orbit single point with a search for a lower electronic state in our DFT code, 3 runs (109 atoms): 22 to 39 s each on one H100."]}